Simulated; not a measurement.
{"formula": "Cr5RuRh6", "space_group": "Immm", "property": "magnetic ground state among collinear orders", "method": {"name": "r²SCAN", "program": "dft", "known_error": "On metals of V to Ni other than oxides and halides in our tests, it told rightly whether a magnet has a net moment or is an antiferromagnet in 82 of 96, made strong magnets' net moments 14% too large on average, and gave moments to 13 of 22 that have no magnetic order. Its competing phases and elements may have used any of our builds. Put on one zero, their energies agreed within 0.13 meV per atom in nine of ten, but about one magnetic run in fifty ended in another state."}, "notes": ["The moments are spins alone, and a site's is that within a sphere whose radius is about 0.4 of its atom's shortest bond.", "A label such as Cr1 counts that element's sites, in the structure's order.", "r²SCAN puts the magnetic metals Cr, Fe and Co too low in energy beside many of their compounds, so one that has been made can seem unstable, most of all where that element is among its competing phases.", "Plain r²SCAN's moments in the antiferromagnetic metals that we tested were about right where the measured ones are large, but 1 to 2 μB too high where those are about 2 μB or less. Plain r²SCAN also gives moments, small or large, to many metals that have no magnetic order.", "r²SCAN's large moments on Cr made several metals' volumes over 5% too large in our tests."], "caution": "Some of these results are doubtful; see the notes after them.", "structure": {"cell": {"a": 3.816, "b": 7.455, "c": 11.449}, "sites": [["Cr", "2a", 0, 0, 0], ["Cr", "4i", 0, 0, 0.3377], ["Cr", "4j", 0.5, 0, 0.1673], ["Ru", "2d", 0.5, 0, 0.5], ["Rh", "4h", 0, 0.2522, 0.5], ["Rh", "8l", 0, 0.2488, 0.1668]], "relaxed_in": "r²SCAN", "starting_structure": "a calculated one from the Alexandria database"}, "values": {"magnetic_order": "antiferromagnetic", "kind_of_order_is_decided_in_this_method": true, "net_moment_μB_per_formula_unit": 0.0, "site_moments_μB": {"Cr1": [2.88, -2.88], "Cr2": [2.76, -2.76], "Cr3": [2.87, -2.87], "Ru": [1.17, -1.17], "Rh1": [0.15, -0.15], "Rh2": [0.08, -0.08]}, "list_of_orders": [{"order": "the ground state's order (spins opposed in all of the Cr2–Ru pairs at 2.64 Å, all of the Cr1–Cr3 pairs at 2.79 Å and all of the Cr2–Cr3 pairs at 2.83 Å)", "energy_meV_per_magnetic_atom": -184}, {"order": "spins opposed in half of the Cr2–Ru pairs at 2.64 Å, half of the Cr1–Cr3 pairs at 2.79 Å and half of the Cr2–Cr3 pairs at 2.83 Å (0.2 μB on Ru)", "energy_meV_per_magnetic_atom": -101}, {"order": "spins opposed in all of the Cr2–Ru pairs at 2.64 Å, all of the Cr1–Cr3 pairs at 2.79 Å and none of the Cr2–Cr3 pairs at 2.83 Å", "energy_meV_per_magnetic_atom": -82}, {"order": "Cr opposed to Ru (spins opposed in all of the Cr2–Ru pairs at 2.64 Å, none of the Cr1–Cr3 pairs at 2.79 Å and none of the Cr2–Cr3 pairs at 2.83 Å)", "energy_meV_per_magnetic_atom": 0}]}, "ground_state": {"method": "r²SCAN", "program": "dft", "energy_above_hull_meV_per_atom": 10}, "notes_on_the_results": {"notes": ["By their coarse meshes of k-points, the list's energies can be several meV off.", "Spins are opposed in all of the Cr1–Cr3 pairs at 2.70 Å and in all of the Cr2–Cr3 pairs at 2.73 Å. The spins form alternating (100) layers, 1.9 Å apart.", "This is the lowest state found from 41 collinear starts. The list's distances and energies, per Cr, are from rougher runs with fewer k-points, on the structure relaxed from parallel spins. With the two compared states relaxed and with the full k-points, this state lies 220 meV per Cr below the state that parallel spins led to. Some spins of a parallel start turned over by themselves, so there is no relaxed parallel state to compare with. The list leaves out further states, from −71 up.", "The ground state leaves out spin–orbit coupling, which is strong on Ru, and can change or remove the moments, and with them the order and any gap."]}}